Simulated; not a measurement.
{"formula": "ScPtP", "space_group": "P-6m2", "property": "Bader charges", "method": {"name": "r²SCAN, with Bader's analysis of the density", "program": "our DFT code", "known_error": "In our tests on over 100 crystals, our DFT code's and VASP's mean charges of an element differed by 0.01 e in the median, and by about 0.3 e at most, in perchlorates, where our DFT code's match a calculation with all the electrons."}, "notes": ["A Bader charge is not an oxidation state: in a salt it's usually smaller, and in an alloy it also counts how the atoms share the space.", "Our own script averages the atoms' charges, and gives any maximum of the density on a bond between two like atoms of a non-metal or metalloid to those atoms.", "Electrons between the atoms, as in an electride, count as an atom's unless the density has a maximum there.", "The values leave out spin–orbit coupling."], "caution": "The crystal's structure or ground state is in some doubt; see the notes after the results.", "structure": {"cell": {"a": 4.019, "c": 3.637}, "sites": [["Sc", "1a", 0, 0, 0], ["Pt", "1d", "1/3", "2/3", 0.5], ["P", "1f", "2/3", "1/3", 0.5]], "relaxed_in": "r²SCAN", "starting_structure": "a calculated one from the Alexandria database"}, "values": {"mean_charges_e": {"Sc": 1.72, "Pt": -1.14, "P": -0.58}, "mean_basin_volumes_Å3": {"Sc": 10.6, "Pt": 22.4, "P": 17.9}}, "ground_state": {"method": "r²SCAN", "program": "our DFT code", "energy_above_hull_meV_per_atom": 18, "magnetic_order": "none"}, "notes_on_the_results": {"notes": ["The remaining notes are on the crystal's structure and ground state.", "The crystal lies 18 meV per atom above another structure of this formula, one from the Materials Project in space group Pnma."]}, "run_times": {"this_property": ["Our DFT code, r²SCAN single point with Bader charges (3 atoms, 5,202 k-points): 47 s on 4 vCPUs (Intel Xeon)."]}}